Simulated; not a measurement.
{"material": "amorphous SiO₂/largely crystalline HfO₂ with an oxide layer of 50% Ba and 50% Ga", "family": "dipole layers between amorphous silica and largely crystalline hafnia", "design": {"dopant": "Ga", "codopant": "Ba", "share": 50}, "added_cations_1e14_per_cm2": {"Ba": 3.63, "Ga": 3.63}, "method": "Learned potentials made this structure. NEP89 quenched the two films, and PET-MAD relaxed them, and then, with every mass set to 25 u, melted the middle of the stack at 5000 K, held it at 3200 K for 4.5 ps, cooled it to 1400 K in 9 ps and then to 100 K, and relaxed it. r²SCAN at 500 eV (PAW, Γ point, dipole correction) then relaxed it for up to 12 steps, towards 0.12 eV/Å. Atoms tagged 0 stayed where the potentials put them, and those tagged 2 moved as one body. The undoped stacks' and crystalline oxides' values were calculated beforehand in the DFT code, with the same PAW files. A threshold shift is the vacuum step of a blank, which is the same stack with a layer of HfO₂, less this stack's.", "check_against_measurements": "This method missed its check: for six elements, differences between mean shifts were 0.32 V off, where 0.25 was allowed and predicting no change gives 0.44. That supports a large change's direction, and not its size. The other quantities are unchecked. No measured shift was compared for Ba. No measured shift was compared for Ga.", "limits": "There is no silicon channel, gate metal or fixed charge, and the layer was put at the interface by hand. The potentials have no explicit long-range electrostatics. PET-MAD's energies favour large dipoles more than r²SCAN's do, so it probably exaggerates differences between layers. The slab's free faces can set its gap. The melt's height is fixed by an assumed volume for each oxide, which the added thickness mostly repeats.", "note": "This is one small glass. Its step scatters from glass to glass by 0.6 to 1.2 V, depending on the layer, so only the mean of many is a prediction. A state's shares are as the DFT code divides it among the atoms, and another division would give other shares.", "zero_of_the_shifts": "The blank only adds HfO₂ to HfO₂, which should shift nothing, yet its vacuum step lies 0.26 ± 0.05 V from that of the stack with no layer, for an unknown cause. So the zero of these shifts is unsure by about that much, and those from the blank were mostly more negative than the measured ones.", "threshold_shift_of_all_cells_V": {"mean": -0.695, "standard_error": 0.082, "cells": 128, "mean_from_the_stack_with_no_layer": -0.43}, "r2SCAN": {"vacuum_step_hafnia_less_silica_eV": -1.923, "slab_gap_eV": 3.263, "highest_filled_state_shares": {"Si": 0.04, "O": 0.93, "Hf": 0.0, "Ba": 0.02, "Ga": 0.0}, "lowest_empty_state_shares": {"Si": 0.0, "O": 0.39, "Hf": 0.61, "Ba": 0.0, "Ga": 0.0}, "threshold_shift_V": 0.53, "largest_force_left_eV_per_angstrom": 0.239, "dopants": {"Ba": {"effective_coordination_number": 5.66, "oxygen_bond_angstrom": 2.741, "share_of_its_oxygens_on_Si": 0.45, "share_of_its_oxygens_on_Hf": 0.45}, "Ga": {"effective_coordination_number": 3.52, "oxygen_bond_angstrom": 1.826, "share_of_its_oxygens_on_Si": 0.29, "share_of_its_oxygens_on_Hf": 0.57}}, "Si_O_Si_bridges": 44, "oxygens_on_one_Si": 8, "O_O_bonds": 0}, "structure_from_the_learned_potentials": {"cell_angstrom": [10.5, 10.5, 29.0], "elements": "Si O O O O O O O O O Si Si O Si O O O O O Si O O Si Si Si O O Si O O O O O Si Si Si Si O O O Si O Si O O Si O Si O O O O O O O Si Si O O Si O Si Si O O Si O O O O O Si Hf Hf O Hf Hf O O O Hf O Hf O O O O O O O O O O O Hf Hf O O O O O O O O O O O Hf O O O Hf O Hf Hf O Hf O O Hf O Hf Hf O O Hf O O Hf O O Hf Hf O Hf O O O Hf O Hf O O Hf O Ba O Ba Ba O Ga O O Ba O O O O Ga O Ga Ga", "tags": "010010000000111110100001100110100011110101010110101010110010011000011110111212122212222222211122112221121221121212111212122211122111212111121221111111111111111111", "positions_angstrom": [[1.001, 0.464, 6.232], [2.658, 7.155, 14.033], [0.733, 9.462, 5.606], [10.414, 1.648, 5.891], [2.903, 8.21, 11.606], [9.079, 9.995, 8.57], [3.467, 5.588, 7.445], [7.79, 6.24, 5.244], [2.524, 7.428, 5.619], [0.857, 7.606, 7.557], [3.625, 1.691, 6.696], [9.263, 5.832, 5.827], [6.281, 1.594, 12.956], [4.047, 9.415, 11.719], [6.529, 4.426, 11.798], [8.887, 6.641, 17.91], [7.342, 6.816, 11.642], [1.061, 4.887, 7.794], [0.196, 3.774, 14.785], [0.24, 6.236, 8.187], [2.949, 3.075, 7.183], [9.174, 3.035, 7.924], [0.988, 7.881, 5.955], [7.807, 5.34, 11.194], [0.779, 2.334, 10.984], [4.939, 6.402, 5.296], [7.831, 2.153, 5.866], [0.302, 2.22, 14.219], [0.095, 6.314, 9.788], [4.55, 7.909, 7.376], [4.934, 2.028, 10.038], [6.599, 3.22, 7.924], [0.977, 0.293, 7.838], [2.572, 4.368, 8.057], [5.035, 4.755, 12.557], [0.061, 10.461, 9.19], [0.257, 5.398, 11.111], [7.446, 9.107, 10.444], [10.41, 6.859, 5.234], [5.438, 8.608, 12.069], [3.802, 6.824, 6.411], [7.844, 2.366, 10.148], [9.294, 2.764, 6.3], [7.931, 4.864, 9.648], [5.089, 1.95, 6.028], [6.423, 7.973, 10.983], [3.169, 4.098, 9.555], [7.906, 3.385, 8.901], [4.145, 3.486, 12.004], [3.947, 0.714, 7.929], [3.513, 10.444, 12.782], [9.305, 6.053, 7.451], [0.573, 9.467, 10.287], [6.349, 5.993, 7.406], [0.6, 3.899, 10.645], [3.626, 2.913, 10.572], [7.565, 9.588, 8.9], [6.233, 4.165, 5.469], [1.427, 6.032, 12.024], [6.339, 5.727, 5.799], [6.504, 0.295, 8.674], [4.957, 0.569, 9.171], [2.799, 6.834, 12.468], [2.498, 0.951, 5.784], [7.126, 8.416, 7.881], [6.422, 2.822, 6.337], [9.533, 4.225, 5.575], [9.294, 5.271, 11.877], [5.68, 7.258, 9.713], [5.254, 4.795, 14.125], [4.388, 9.977, 10.198], [5.906, 7.376, 8.111], [1.591, 2.575, 19.509], [8.887, 2.814, 19.663], [8.859, 4.12, 18.153], [8.814, 6.842, 23.337], [5.495, 7.807, 19.72], [1.81, 8.097, 21.752], [2.18, 6.039, 18.918], [1.813, 0.122, 21.947], [3.562, 9.509, 22.236], [5.312, 8.097, 21.754], [7.113, 5.317, 18.337], [0.066, 5.693, 23.76], [3.562, 2.886, 23.708], [8.813, 5.37, 21.951], [0.063, 8.132, 23.709], [5.311, 2.846, 21.751], [7.058, 2.885, 23.707], [7.062, 8.135, 23.712], [3.564, 0.446, 23.761], [1.865, 8.687, 17.887], [3.534, 3.553, 19.802], [6.015, 7.764, 14.941], [3.563, 4.258, 22.236], [0.063, 9.507, 22.239], [0.077, 9.204, 20.115], [5.053, 6.083, 18.917], [0.063, 2.884, 23.705], [7.062, 0.445, 23.766], [1.813, 2.847, 21.751], [7.36, 1.662, 19.021], [10.351, 1.563, 19.333], [3.563, 5.695, 23.763], [10.427, 6.734, 19.828], [8.812, 8.097, 21.754], [5.314, 0.121, 21.947], [2.039, 7.64, 15.927], [5.512, 3.805, 17.99], [5.312, 5.372, 21.948], [1.307, 3.68, 17.814], [7.062, 9.508, 22.241], [8.546, 9.393, 17.946], [1.814, 6.842, 23.334], [5.451, 2.662, 19.556], [0.507, 8.639, 15.254], [6.839, 10.416, 18.183], [8.812, 0.121, 21.952], [3.558, 9.521, 16.143], [5.313, 1.592, 23.335], [7.254, 6.804, 19.799], [8.812, 1.593, 23.336], [5.312, 6.842, 23.337], [7.061, 5.696, 23.761], [2.311, 1.052, 18.415], [3.489, 10.015, 18.159], [6.768, 5.68, 16.457], [0.063, 0.445, 23.762], [1.814, 1.594, 23.334], [3.409, 3.86, 16.236], [7.008, 9.325, 20.082], [1.615, 7.844, 19.703], [7.061, 4.258, 22.236], [3.825, 6.476, 16.509], [0.064, 4.258, 22.235], [5.4, 8.822, 17.97], [7.04, 3.983, 20.14], [0.121, 4.05, 20.119], [8.862, 8.09, 19.496], [1.815, 5.372, 21.944], [0.078, 5.407, 18.302], [3.559, 8.136, 23.706], [8.812, 2.847, 21.752], [3.641, 4.95, 17.927], [9.78, 1.084, 14.61], [8.822, 7.036, 15.391], [4.169, 6.023, 12.07], [4.478, 1.694, 14.605], [0.86, 9.775, 12.747], [0.48, 2.109, 12.561], [6.692, 2.231, 11.46], [3.552, 8.915, 19.985], [0.821, 6.14, 16.548], [0.078, 0.223, 16.872], [6.27, 0.116, 16.276], [2.361, 1.955, 10.773], [10.427, 1.435, 9.982], [1.744, 1.864, 15.008], [5.306, 6.116, 15.43], [4.957, 0.81, 18.892], [5.346, 9.066, 15.93], [1.673, 3.571, 15.911]]}, "structure_after_r2SCAN": {"cell_angstrom": [10.5, 10.5, 29.0], "elements": "Si O O O O O O O O O Si Si O Si O O O O O Si O O Si Si Si O O Si O O O O O Si Si Si Si O O O Si O Si O O Si O Si O O O O O O O Si Si O O Si O Si Si O O Si O O O O O Si Hf Hf O Hf Hf O O O Hf O Hf O O O O O O O O O O O Hf Hf O O O O O O O O O O O Hf O O O Hf O Hf Hf O Hf O O Hf O Hf Hf O O Hf O O Hf O O Hf Hf O Hf O O O Hf O Hf O O Hf O Ba O Ba Ba O Ga O O Ba O O O O Ga O Ga Ga", "tags": "010010000000111110100001100110100011110101010110101010110010011000011110111212122212222222211122112221121221121212111212122211122111212111121221111111111111111111", "positions_angstrom": [[1.001, 0.464, 6.232], [2.888, 6.801, 13.921], [0.733, 9.462, 5.606], [10.414, 1.648, 5.891], [2.942, 8.004, 11.499], [9.079, 9.995, 8.57], [3.467, 5.588, 7.445], [7.79, 6.24, 5.244], [2.524, 7.428, 5.619], [0.857, 7.606, 7.557], [3.625, 1.691, 6.696], [9.263, 5.832, 5.827], [6.251, 1.348, 12.826], [4.011, 9.276, 11.644], [6.574, 4.307, 11.775], [9.057, 5.934, 17.653], [7.351, 6.752, 11.617], [1.061, 4.887, 7.794], [-0.079, 3.367, 14.679], [0.24, 6.236, 8.187], [2.949, 3.075, 7.183], [9.174, 3.035, 7.924], [0.988, 7.881, 5.955], [7.808, 5.275, 11.183], [0.745, 2.201, 10.927], [4.939, 6.402, 5.296], [7.831, 2.153, 5.866], [0.212, 1.846, 14.107], [0.093, 6.26, 9.796], [4.55, 7.909, 7.376], [4.921, 1.962, 9.99], [6.599, 3.22, 7.924], [0.977, 0.293, 7.838], [2.572, 4.368, 8.057], [5.049, 4.541, 12.474], [0.065, 10.413, 9.159], [0.262, 5.286, 11.076], [7.425, 9.078, 10.436], [10.41, 6.859, 5.234], [5.422, 8.535, 12.06], [3.802, 6.824, 6.411], [7.862, 2.358, 10.136], [9.294, 2.764, 6.3], [7.95, 4.864, 9.63], [5.089, 1.95, 6.028], [6.427, 7.92, 10.977], [3.152, 4.061, 9.553], [7.906, 3.385, 8.901], [4.126, 3.308, 11.942], [3.947, 0.714, 7.929], [3.39, 10.262, 12.7], [9.305, 6.053, 7.451], [0.611, 9.405, 10.226], [6.349, 5.993, 7.406], [0.552, 3.78, 10.63], [3.589, 2.814, 10.501], [7.565, 9.588, 8.9], [6.233, 4.165, 5.469], [1.469, 5.864, 11.984], [6.339, 5.727, 5.799], [6.504, 0.295, 8.674], [4.949, 0.509, 9.153], [2.903, 6.616, 12.336], [2.498, 0.951, 5.784], [7.126, 8.416, 7.881], [6.422, 2.822, 6.337], [9.533, 4.225, 5.575], [9.305, 5.208, 11.884], [5.68, 7.222, 9.706], [5.208, 4.407, 14.03], [4.386, 9.886, 10.151], [5.906, 7.376, 8.111], [1.654, 1.847, 19.275], [8.93, 2.07, 19.431], [8.917, 3.406, 17.938], [8.864, 6.042, 23.11], [5.555, 7.099, 19.473], [1.86, 7.296, 21.526], [2.213, 5.349, 18.742], [1.863, -0.679, 21.72], [3.613, 8.708, 22.009], [5.362, 7.296, 21.528], [7.17, 4.588, 18.113], [0.116, 4.892, 23.533], [3.613, 2.085, 23.481], [8.863, 4.569, 21.724], [0.113, 7.332, 23.482], [5.361, 2.045, 21.524], [7.109, 2.084, 23.48], [7.112, 7.334, 23.485], [3.614, -0.355, 23.534], [1.91, 8.004, 17.676], [3.588, 2.85, 19.619], [6.068, 7.214, 14.723], [3.613, 3.457, 22.009], [0.113, 8.707, 22.012], [0.13, 8.48, 19.891], [5.132, 5.346, 18.741], [0.114, 2.084, 23.478], [7.112, -0.355, 23.539], [1.863, 2.047, 21.524], [7.399, 0.948, 18.787], [10.403, 0.854, 19.067], [3.614, 4.894, 23.536], [10.484, 6.017, 19.665], [8.862, 7.296, 21.528], [5.365, -0.68, 21.72], [2.13, 7.022, 15.773], [5.54, 3.078, 17.745], [5.362, 4.571, 21.721], [1.39, 3.005, 17.646], [7.112, 8.707, 22.014], [8.608, 8.73, 17.739], [1.864, 6.041, 23.108], [5.496, 1.943, 19.326], [0.513, 7.866, 15.095], [6.888, 9.705, 17.965], [8.862, -0.68, 21.725], [3.574, 8.893, 15.936], [5.364, 0.792, 23.108], [7.331, 6.089, 19.507], [8.863, 0.792, 23.109], [5.362, 6.042, 23.11], [7.111, 4.895, 23.534], [2.383, 0.352, 18.19], [3.561, 9.318, 17.953], [6.841, 5.068, 16.271], [0.114, -0.356, 23.535], [1.864, 0.794, 23.107], [3.384, 3.396, 15.99], [7.068, 8.576, 19.859], [1.671, 7.148, 19.493], [7.111, 3.458, 22.009], [3.888, 5.925, 16.447], [0.114, 3.457, 22.008], [5.443, 8.14, 17.743], [7.088, 3.244, 19.912], [0.154, 3.316, 19.906], [8.928, 7.371, 19.233], [1.866, 4.572, 21.718], [0.14, 4.686, 18.177], [3.609, 7.335, 23.479], [8.862, 2.046, 21.526], [3.684, 4.28, 17.748], [9.814, 0.586, 14.439], [9.099, 5.887, 15.011], [4.268, 5.829, 11.907], [4.466, 1.408, 14.532], [0.785, 9.436, 12.689], [0.406, 1.854, 12.459], [6.678, 2.081, 11.384], [3.604, 8.186, 19.772], [1.043, 5.269, 16.286], [0.123, -0.46, 16.636], [6.261, -0.433, 16.101], [2.325, 1.857, 10.672], [10.37, 1.373, 9.903], [1.677, 1.624, 14.842], [5.362, 5.65, 15.36], [5.005, 0.088, 18.73], [5.377, 8.558, 15.61], [1.569, 3.358, 15.72]]}, "run_times": ["melt and quench of 2 cells with the learned potential PET-MAD, 64 runs (162 atoms): 2,363 to 5,085 s each on 4 vCPUs (AMD EPYC, Intel Xeon).", "r²SCAN relaxation, 128 runs (162 atoms): 105 to 721 s each on 16 vCPUs (AMD EPYC, Intel Xeon).", "HSE06 single point, 4 runs (162 atoms): 420 to 1,134 s each on 16 vCPUs (AMD EPYC, Intel Xeon)."]}